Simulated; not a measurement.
{"formula": "Ba2ZnWO6", "space_group": "Fm-3m", "property": "the electronic and static permittivities, Born charges and optical vibrations at Γ", "method": {"name": "the dielectric response, starting from the crystal as relaxed in r²SCAN+D4", "program": "our DFT code", "run_in": "r²SCAN+D4", "as_run": ["Our DFT code calculated the response to a field by perturbation theory in r²SCAN, and the vibrations at Γ from displacements in r²SCAN+D4, for the relaxed crystal."], "by_quantity": ["birefringence: r²SCAN, of the electrons alone, at long wavelengths; in size", "electronic permittivity: r²SCAN", "refractive index: r²SCAN, of the electrons alone, at long wavelengths"], "in_general": "Perturbation theory gives the electronic permittivity and, except in most magnets, the Born charges. Where it can't take the ground state's functional, another stands in. Harmonic vibrations give the ions' part. Against measurements, r²SCAN's electronic permittivity was typically 5% off (HSE06's 2%), at worst 31% high or 66% low, and the top frequency 3%. Across 120 crystals, r²SCAN's static permittivity was typically 4% off below 20, and 21% above. Our DFT code gives the electrons' response and force constants. A repeat uses VASP. Our own scripts take slopes where runs give only forces or Berry phases, impose symmetry and sum rules, find the modes, and apply Gonze and Lee's formulas."}, "notes": ["Our DFT code calculated the response to a field by perturbation theory in r²SCAN, and the vibrations at Γ from displacements in r²SCAN+D4, for the relaxed crystal."], "structure": {"cell": {"a": 8.107}, "sites": [["Ba", "8c", 0.25, 0.25, 0.25], ["Zn", "4a", 0, 0, 0], ["W", "4b", 0.5, 0.5, 0.5], ["O", "24e", 0.2625, 0, 0]], "relaxed_in": "r²SCAN+D4", "starting_structure": "a calculated one from the Materials Project"}, "values": {"electronic_permittivity": "4.57 (in r²SCAN)", "static_permittivity": 30.5, "refractive_index": "2.138 (in r²SCAN)", "birefringence": "0 (in r²SCAN)", "lowest_optical_vibration_at_Γ_in_cm⁻¹": 122, "highest_vibration_at_Γ_without_the_longitudinal_shift_in_cm⁻¹": 819, "highest_vibration_at_Γ_with_the_longitudinal_shift_in_cm⁻¹": 819}, "notes_on_the_results": {"notes": ["Electronic permittivity ε∞, with the ions held: 4.57. Well below the gap and above the vibrations, the mean gives a refractive index of 2.138.", "Born charges in e, as means over directions: Ba +2.81, Zn +3.19, W +7.06, O −2.65 (principal values −4.13, −1.90 and −1.90).", "Static permittivity, with the ions free and the cell held: 30.5. Of the 26.0 that the ions add to the mean, 15.5 comes from the vibration at 154 cm⁻¹ (kinetic energy 74% Zn and 22% O), 5.42 from that at 300 cm⁻¹ (54% O and 41% W) and 3.83 from that at 134 cm⁻¹ (56% Ba, 23% W and 12% O). The polar vibrations' mean frequency, weighted by what each adds and taken over inverse squares, is 167 cm⁻¹.", "Optical vibrations at Γ, without the longitudinal shift, in cm⁻¹: 122 (×3), 131 (×3), 134* (×3), 154* (×3), 259 (×3), 300* (×3), 432 (×3), 539 (×2), 579* (×3), 819. Those marked * are infrared-active. The lowest one's kinetic energy is 100% Ba, and the highest one's 100% O. With the field that a long polar wave brings, the polar vibrations reach 705 cm⁻¹ at most, so the highest frequency is still the 819 of one that isn't polar."]}, "run_times": {"this_calculation": ["Our DFT code, r²SCAN+D4 finite-difference Γ-point phonons with their ground state (10 atoms, 4×4×4 k-mesh): 56 s on 4 vCPUs (AMD EPYC).", "Our DFT code, r²SCAN DFPT permittivity and Born charges with their ground state (10 atoms, 4×4×4 k-mesh, 4×4×4 k-mesh for the field's response in a reduced basis): 2.7 min on 4 vCPUs (Intel Xeon).", "Together these used 14 vCPU-minutes."]}}